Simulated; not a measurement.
{"formula": "Y2MgCu", "space_group": "Cmcm", "property": "orbital make-up of the electronic states", "method": {"name": "r²SCAN, with Löwdin's projections of the states", "program": "our DFT code", "known_error": "In our tests on 61 crystals, our DFT code and VASP agreed within 0.05 eV on a centre and 1 point on a share nine times in ten, but another choice of orbitals often changes a share by 10 to 60% of itself, and typically moves a centre by 0.1 eV, or by 0.3 for an early metal's d and 0.7 for a metal's p."}, "notes": ["Our DFT code projects the states on free atoms' orbitals, made orthogonal by Löwdin's method, and our own script averages over energy, so counts and shares are approximate.", "A shell's centre is the mean energy of the middle 80% of its filled states, over all its element's atoms, and its marks are the means around their 10% and 90% points. Its count includes its share of the bonds, so a formally empty shell has one too.", "Energies are from the Fermi level, and states are counted down to −12 eV, or −17 for Y 4d. A shell may have gaps between its marks, so its centre is a mean and needn't be a level. Weight in a distant band can pull a mark far out, and the centre too.", "Densities of states are of both spins, and are converged to about 5%, except beside narrow peaks and in dips. Those at the Fermi level are averaged over about 0.1 eV, so beside a steep edge they take in its tail.", "The rest of the states lies in shells that aren't named, such as most elements' outer s, or in no orbital, as between the atoms. Most metals' empty p shells aren't projected on, so their neighbours' counts and shares take in part of that weight.", "The d shell of Y is wide enough to take in part of the neighbours' states, so its weight in the filled states and at the Fermi level can be too high."], "caution": "The crystal's structure or ground state is in some doubt; see the notes after the results.", "structure": {"cell": {"a": 3.549, "b": 12.238, "c": 9.044}, "sites": [["Y", "8f", 0, 0.1339, 0.0608], ["Mg", "4c", 0, 0.43, 0.25], ["Cu", "4c", 0, 0.7603, 0.25]], "relaxed_in": "r²SCAN", "starting_structure": "a calculated one from the Alexandria database"}, "values": {"filled_shells": {"Y 4d": {"electrons_per_atom": 2.3, "centre_eV": -1.4, "lower_mark_eV": -3.6, "upper_mark_eV": -0.2}, "Cu 3d": {"electrons_per_atom": 9.7, "centre_eV": -3.29, "lower_mark_eV": -3.5, "upper_mark_eV": -2.9}}, "states_at_the_fermi_level_per_eV_per_atom": 0.82, "mean_states_per_eV_per_atom_in_ranges_from_the_fermi_level": {"−1.5 to 0 eV": 0.7, "−0.3 to 0 eV": 0.8, "0 to 0.3 eV": 1.02, "0 to 1.5 eV": 0.88}, "shares_at_the_fermi_level_percent": {"Y 4d": 74, "Cu 3d": 3, "the rest": 23}, "states_at_the_fermi_level_per_eV_per_atom_of_its_element": {"Y 4d": 1.21, "Cu 3d": 0.099}}, "ground_state": {"method": "r²SCAN", "program": "our DFT code", "energy_above_hull_meV_per_atom": 80, "magnetic_order": "none"}, "notes_on_the_results": {"notes": ["Within 1.5 eV of the Fermi level the density of states, per eV and atom and averaged over about 0.1 eV, is highest (1.17) at +1.00 eV. Within 1.5 eV of the Fermi level it is lowest (0.51) at the lower end of that range.", "The remaining notes are on the crystal's structure and ground state.", "Another structure of this formula, one from Alexandria in space group P4/mmm, lies 56 meV per atom below the crystal."]}, "run_times": {"this_property": ["Our DFT code, r²SCAN single point with density of states (8 atoms, 400 k-points, 2,888-point k-mesh for the density of states): 56 s on 16 vCPUs (Intel Xeon)."]}}